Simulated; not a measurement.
{"property": "capture of carriers at a defect's level", "host": "α-Al₂O₃", "formula": "Al2O3", "space_group": "R-3c", "defect": "a vacancy of O next to a vacancy of O", "symbol": "v_O–v_O", "level": "(+3/+2)", "series": ["Capture at the levels of v_O–v_O in α-Al₂O₃", "Capture at the (+3/+2) level of v_O in α-Al₂O₃, alone and with a neighbouring defect"], "method": "Every value is calculated by DFT, and not measured, in our plane-wave PAW DFT code. Each is under its method's name: the screened hybrid HSE06; DD-r²SCAN, which is r²SCAN with a share of 1/ε∞ = 0.322 of unscreened exact exchange; the middle-range hybrid HISS; or plain r²SCAN, whose gap is too narrow. The cell has 190 sites, on r²SCAN's lattice, with one mean-value k-point and smooth cutoffs centred on 510 eV (HSE06 and HISS) and 540 eV (DD-r²SCAN and r²SCAN). Each charge's start came from a search of many sites, shapes and spins in r²SCAN and HSE06, on an earlier build. HSE06 relaxed those starts. To find two states that a downhill path joins, one charge's structure is then given the other charge and relaxed. Each method relaxed both states at those spins, and followed each along the line through the minima, with closed shells kept unpolarised. Lower electronic states were searched for at both minima's structures, and not at the other points. The points take a looser SCF tolerance than the default, which moved a test's energy by under 0.2 meV. Where the carrier leaves its orbital on the defect, the difference of the two curves is extended as a straight line. Levels have Kumagai and Oba's correction (Phys. Rev. B 89, 195205), and count from that method's own band edges. The ions beyond the cell are added, as a second vibration that a point charge displaces, to the relaxation energies, Huang–Rhys factors, light, barriers and cross-sections. Cross-sections follow Alkauskas, Yan and Van de Walle (Phys. Rev. B 90, 075202), on each method's anharmonic curves. All take HSE06's electron–phonon coupling with the bands within 26 meV of the edge, uncorrected for the cell's charge, and a point charge's Sommerfeld factor at HSE06's harmonic mean mass. That analysis is by our own code. There is no spin–orbit coupling, dispersion term, vibrational entropy or narrowing of the gap by vibrations.", "lab_check": {"result": "This kind missed most of the marks that were set before it was compared with measurements. Only its levels passed. The figures are HSE06's, mostly for Si, Ge and GaN, and no gate oxide or silicon nitride was checked.", "levels": "Passed in HSE06 and DD-r²SCAN, and missed in the other two. 55 of 57 were found, and missed by 0.13 eV on average (10% of the gap), and by up to 0.67. DD-r²SCAN's missed by 0.13, HISS's by 0.18 and r²SCAN's by 0.28. Differences within a host missed by 0.14 eV, which is 90% of their mean size, though those over 0.2 eV had the right sign in 93% of pairs. The only three in oxides (Ga₂O₃ and ZnO) were all about 0.4 eV too shallow (34 to 71% of their depth). HSE06's gaps of GaN and AlN are 8% too narrow, and the other hybrids' 5 to 16% too wide. Oxides' gaps may be further off.", "relaxation_energies": "Missed. 20 were too large by 0.17 eV on average (53% of the measured mean), as an offset and not a factor, and the other hybrids' were larger still. In GaN about 0.07 eV of that comes from how the measured ones are defined. Changes within a host were good to 28%, and those over 0.1 eV had the right sign in 96% of pairs. Ten phonon energies were 37% too low, largely as they leave out the ions beyond the cell.", "light": "Missed. All 16 energies were too low, by 0.45 eV on average (17%; DD-r²SCAN's missed by 12% and HISS's by 11%) and by up to 1.3 in ZnO, though changes over 0.2 eV within a host all had the right sign. Ten widths in GaN were within 11% on average, but their order was unreliable.", "cross_sections": "Missed badly. 30 of 44 got a value. The 16 that release under three times their relaxation energy were off by a median factor of 10, and by up to 10⁵. The other 14 were off by a median factor of about 6,000, and by up to 10¹⁰ or more, nearly all too low, as were all 7 at attractive centres.", "barriers": "Missed. The cross-sections' own had a value for only 11, which missed by 0.02 eV on average, or as much as their size. Of the 16 classical barriers on the curves, 8 were under 0.1 eV, and the rest were 0.12 to 2.3 eV. So a high barrier or a small cross-section here doesn't show that the real capture is slow."}, "known_error": "A random sample, of 69 levels of 25 defects, was repeated in HSE06 in a cell about twice as large, at one k-point. In gaps over 2 eV the levels moved by 0.3% of the gap on average, the relaxation energies by 1.5% of their mean and the barriers by 5% of theirs. In narrower gaps those were 1.3%, 7% and 27%, the last mostly in a few cases. Cross-sections typically moved under twofold, but at worst by over 10⁵ (in Ge). By the later, fuller set of those repeats, about one in nine distances between the minima, and one in seven Huang–Rhys factors, moved by 10% or more. Searching 26 crossings in all coordinates changed their barriers by about 20% of their mean, and lowered 5 by over 0.1 eV. In a small cell, VASP's HSE06 repeated 172 sums of the two relaxation energies to 0.3% of their mean in the wider gaps, and to 0.5% in the narrower. In one more it ended in another electronic state, and was 55% higher. A barrier that rests on an extended curve is rough. Searching 61 defects again, with three times the random moves, found a lower state at 7 of their 183 stable charges (4%).", "definitions": "Q is the mass-weighted distance along the straight line from the higher charge's minimum (x = 0) to the lower's (x = 1). A charge's relaxation energy is its energy at the other's structure above its own minimum. Its phonon energy is from the cell's curvature along Q about that minimum, and its Huang–Rhys factor counts the phonons in its relaxation. A barrier on the curves is the least classical energy at which the two states meet, with the carrier at its band's edge. Tunnelling or a crossing off the line can make a real activation energy far lower, and a repulsive centre's field adds to it. Marcus's is (released − λ)²/4λ, for the mean relaxation energy λ, where the two are within twofold. A capture is inverted if it releases more than the final charge's relaxation energy. Light's energies are vertical ones, between the level and that band's edge. They're given where they lie in the gap and both charges keep the carrier on the defect, and don't show that it glows. A width is at half height, for a Gaussian. It takes one vibration along the line for all those in the cell, and so is narrower than they would give wherever soft and stiff ones both take part. A cross-section is for direct capture by many phonons alone, into one final structure, and is the coefficient over √(3kT/m), with the density-of-states mass. It leaves out capture through excited or hydrogen-like states, other vibrations, Auger capture and light, so a real one can be far larger. The carrier is taken to be in its band, though many oxides trap holes by themselves. A host's atom between the sites, with an empty site beside it, has sometimes just swung aside by about 1 Å, with its bonds whole. A small v is a vacancy.", "notes_with_values_in_HSE06_unless_they_name_another_method": ["Some of these results are doubtful; see the notes after them."], "band_gap_eV": {"HSE06": 8.11, "DD-r²SCAN": 10.15, "HISS": 9.45, "r²SCAN": 7.15}, "level_above_valence_band_eV": {"HSE06": 2.68, "DD-r²SCAN": 3.89, "HISS": 3.43, "r²SCAN": 1.94}, "distance_between_the_minima_u½Å": {"HSE06": 1.84, "DD-r²SCAN": 1.85, "HISS": 1.88, "r²SCAN": 1.77}, "longest_move_of_an_atom_Å": {"HSE06": 0.19, "DD-r²SCAN": 0.19, "HISS": 0.19, "r²SCAN": 0.18}, "part_of_each_relaxation_energy_from_ions_beyond_the_cell_eV": 0.39, "states": [{"charge": 3, "net_spin_μB": 1, "structure_in_HSE06": "A 4-fold site of O is empty. A 4-fold site of O is empty. The two empty sites are 2.62 Å apart.", "relaxation_energy_eV": {"HSE06": 1.39, "DD-r²SCAN": 1.46, "HISS": 1.49, "r²SCAN": 1.32}, "phonon_energy_meV": {"HSE06": 48, "DD-r²SCAN": 49, "HISS": 49, "r²SCAN": 49}, "Huang_Rhys_factor": {"HSE06": 24.0, "DD-r²SCAN": 25.0, "HISS": 26.0, "r²SCAN": 23.0}}, {"charge": 2, "net_spin_μB": 0, "structure_in_HSE06": "A 4-fold site of O is empty. A 4-fold site of O is empty. The two empty sites are 2.62 Å apart.", "relaxation_energy_eV": {"HSE06": 1.38, "DD-r²SCAN": 1.42, "HISS": 1.45, "r²SCAN": 1.32}, "phonon_energy_meV": {"HSE06": 51, "DD-r²SCAN": 52, "HISS": 52, "r²SCAN": 52}, "Huang_Rhys_factor": {"HSE06": 23.0, "DD-r²SCAN": 23.0, "HISS": 24.0, "r²SCAN": 21.0}}], "electron_capture": {"reaction": "v_O–v_O(+3) + e⁻ → v_O–v_O(+2)", "centre": "attractive", "energy_released_eV": {"HSE06": 5.43, "DD-r²SCAN": 6.26, "HISS": 6.01, "r²SCAN": 5.21}, "barrier_on_the_curves_eV": {"HSE06": "over 2.5", "DD-r²SCAN": "over 2.5", "HISS": "over 2.5", "r²SCAN": "over 2.5"}, "Marcus's_barrier_eV": {"HSE06": "over 2.5", "DD-r²SCAN": "over 2.5", "HISS": "over 2.5", "r²SCAN": "over 2.5"}, "emitted_light_eV": {"HSE06": 4.06, "DD-r²SCAN": 4.83, "HISS": 4.56, "r²SCAN": 3.9}, "its_width_at_0_K_eV": {"HSE06": 0.7, "DD-r²SCAN": 0.71, "HISS": 0.71, "r²SCAN": 0.69}, "absorbed_light_that_frees_the_carrier_eV": {"HSE06": 6.82, "DD-r²SCAN": 7.71, "HISS": 7.5, "r²SCAN": 6.54}, "doubts_on_the_cross_section": "In HSE06 the capture releases over three times its relaxation energy, where one vibration gives far too little, and other routes usually take over. An attractive centre often captures much faster through its hydrogen-like states.", "direct_multiphonon_cross_section_at_300_K_cm²": {"HSE06": "under 1e-24", "DD-r²SCAN": "under 1e-24", "HISS": "under 1e-24", "r²SCAN": "under 1e-24"}, "in_HSE06": {"coupling_eV_per_u½Å": 0.11, "coupling_taken_at": "v_O–v_O(+2)", "Sommerfeld_factor_at_300_K": 30.0}}, "hole_capture": {"reaction": "v_O–v_O(+2) + h⁺ → v_O–v_O(+3)", "centre": "repulsive", "energy_released_eV": {"HSE06": 2.68, "DD-r²SCAN": 3.89, "HISS": 3.43, "r²SCAN": 1.94}, "barrier_on_the_curves_eV": {"r²SCAN": 0.08}, "Marcus's_barrier_eV": {"HSE06": 0.3, "DD-r²SCAN": 1.05, "HISS": 0.65, "r²SCAN": 0.07}, "emitted_light_eV": {"HSE06": 1.29, "DD-r²SCAN": 2.44, "HISS": 1.94, "r²SCAN": 0.61}, "its_width_at_0_K_eV": {"HSE06": 0.71, "DD-r²SCAN": 0.74, "HISS": 0.74}, "absorbed_light_that_frees_the_carrier_eV": {"HSE06": 4.06, "DD-r²SCAN": 5.32, "HISS": 4.89, "r²SCAN": 3.25}, "doubts_on_the_cross_section": "The coupling along the line is very weak, as it is where symmetry forbids it, so other vibrations, or a band just past the edge, may carry the capture. A point charge overstates the repulsion of so heavy or weakly screened a carrier.", "direct_multiphonon_cross_section_at_300_K_cm²": {"HSE06": "under 1e-24", "DD-r²SCAN": "under 1e-24", "HISS": "under 1e-24", "r²SCAN": "under 1e-24"}, "in_HSE06": {"coupling_eV_per_u½Å": 0.0003, "coupling_taken_at": "v_O–v_O(+3)", "Sommerfeld_factor_at_300_K": 5.9e-06}}, "agreement_between_methods": {"the_level_lies": {"in the gap's lower half": "HSE06, DD-r²SCAN, HISS and r²SCAN"}, "the_lower_barrier_on_the_curves_is": {"the hole's": "HSE06, DD-r²SCAN, HISS and r²SCAN"}, "the_electron's_capture_is": {"inverted": "HSE06, DD-r²SCAN, HISS and r²SCAN"}, "the_hole's_capture_is": {"inverted": "HSE06, DD-r²SCAN, HISS and r²SCAN"}, "range_of_λ_among_the_hybrids_as_percent_of_its_mean": 6}, "atoms_in_HSE06": {"orbital_that_takes_the_carrier": "By Löwdin's projections at x = 0.5 and one k-point, which can make like atoms differ, it has 24% on Al1 (mostly p), 24% on Al2 (mostly p), 7% on O2 (mostly p) and 7% on O1 (mostly p), and 2% on the half of the atoms that is furthest from the defect.", "bonds_and_near_distances_that_change_most_Å_from_+3_to_+2": ["Al1–Al2 3.231 → 2.861", "Al1–Al6 3.895 → 3.711", "Al5–Al2 3.895 → 3.713", "Al1–O1 1.882 → 1.957", "Al2–O2 1.882 → 1.957", "Al1–O3 1.823 → 1.897", "O4–Al2 1.823 → 1.896", "Al8–O2 1.945 → 1.876", "Al7–O1 1.945 → 1.876"], "shortest_distances_between_a_vacancy's_neighbours_Å": ["Al–Al 2.77 → 2.74 (2.65 in the perfect crystal)", "Al–Al 2.77 → 2.74 (2.65 in the perfect crystal)", "Al–Al 3.23 → 2.86 (2.79 in the perfect crystal)", "Al–Al 3.08 → 3.05 (2.79 in the perfect crystal)", "Al–Al 3.08 → 3.05 (2.79 in the perfect crystal)", "Al–Al 3.58 → 3.45 (3.22 in the perfect crystal)"], "columns": "atom | place at x = 0, in Å from the defect's middle | move to x = 1, in Å | moments at x = 0 and 1, in μB | Bader charges likewise", "nearest_atoms": ["Al1 | -1.40 -0.79 -0.20 | 0.17 0.08 -0.01 | 0.23 0.00 | 2.25 1.87", "Al2 | 1.40 0.79 0.20 | -0.17 -0.08 0.01 | 0.23 0.00 | 2.25 1.87", "Al3 | 1.28 -2.26 -2.07 | -0.01 0.04 0.02 | 0.04 0.00 | 2.55 2.54", "Al4 | -1.28 2.26 2.07 | 0.01 -0.04 -0.02 | 0.04 0.00 | 2.55 2.54", "Al5 | -1.27 -0.78 2.57 | 0.02 -0.01 -0.04 | 0.03 0.00 | 2.57 2.56", "Al6 | 1.27 0.78 -2.57 | -0.02 0.01 0.04 | 0.03 0.00 | 2.57 2.57", "O1 | -0.48 -1.85 1.05 | 0.00 -0.09 0.07 | 0.07 0.00 | -1.76 -1.76", "O2 | 0.48 1.85 -1.05 | 0.00 0.09 -0.07 | 0.07 0.00 | -1.76 -1.76", "O3 | -2.62 -0.63 1.15 | 0.04 -0.01 -0.02 | 0.01 0.00 | -1.74 -1.75", "O4 | 2.62 0.63 -1.15 | -0.04 0.01 0.02 | 0.01 0.00 | -1.74 -1.75", "Al7 | -1.20 -3.46 0.24 | 0.00 0.03 0.02 | 0.01 0.00 | 2.59 2.59", "Al8 | 1.20 3.46 -0.24 | 0.00 -0.03 -0.02 | 0.01 0.00 | 2.59 2.59"]}, "curves_in_HSE06": {"columns": "x | Q in u½Å | the cell's energy in eV above its own minimum, of v_O–v_O(+3) | of v_O–v_O(+2). Brackets mark a point that the curve leaves out, as one charge's electrons are changing their state there or before it, and a dash one that wasn't obtained.", "points": ["-1.78 | -3.29 | 2.578 | 6.280", "-1.28 | -2.35 | 1.382 | 4.464", "-0.81 | -1.50 | 0.587 | 2.984", "-0.38 | -0.70 | 0.133 | 1.807", "0.00 | 0.00 | 0.000 | 0.981", "0.25 | 0.46 | 0.060 | 0.564", "0.50 | 0.92 | 0.243 | 0.256", "0.75 | 1.38 | 0.553 | 0.065", "1.00 | 1.84 | 0.994 | 0.000", "1.37 | 2.52 | 1.886 | 0.150", "1.73 | 3.20 | 3.056 | 0.614", "2.09 | 3.86 | 4.473 | 1.416", "2.46 | 4.53 | (5.962) | 2.621"]}, "host_crystal": {"primitive_cell_Å": ["-4.7596 0.0000 0.0000", "2.3798 -4.1219 0.0000", "-2.3798 1.3740 4.3321"], "supercell_matrix": [[-2, -3, -1], [0, 2, -1], [3, 0, -1]], "nearest_image_Å": 12.7, "means_over_directions_in_r²SCAN": {"optical_permittivity": 3.1, "static_permittivity": 10.1, "mean_longitudinal_optical_phonon_meV": 108}, "masses_of_one_band_and_valley_in_HSE06": {"electron": {"density_of_states": 0.38, "harmonic_mean": 0.38}, "hole": {"density_of_states": 2.1, "harmonic_mean": 0.9}}}, "notes_on_the_results": {"notes_with_values_in_HSE06_unless_they_name_another_method": ["v_O–v_O(+3) is never the lowest charge (a negative U), by at least 0.30 eV: +4 and +2 are equal at 2.98 eV from the valence band's edge.", "At the other charge's structure v_O–v_O(+2) has a lower electronic state than the one whose values are given: by 0.07 eV in HSE06 (net spin 0 μB), 0.16 eV in DD-r²SCAN (net spin 0 μB), 0.12 eV in HISS (net spin 0 μB) and 0.11 eV in r²SCAN (net spin 0 μB).", "In the search for starts this pair at +3 lay above its separated parts at every Fermi level, so there it isn't bound, and would last only while they can't move."]}, "run_times": ["HSE06 relaxation and search for lower electronic states in our DFT code, 3 runs (188 atoms): 21 to 26 s each on one H100.", "HSE06 in our DFT code: both charges' relaxations, the points of both curves, and the searches for lower electronic states (188 atoms): 158 s on one H100.", "HSE06 relaxation of the perfect supercell, and band edges in the primitive cell, in our DFT code (190 atoms): 22 s on one H200.", "HSE06 electron–phonon couplings with the band edges in our DFT code (188 atoms): 105 s on one H100.", "DD-r²SCAN in our DFT code: both charges' relaxations, the points of both curves, and the searches for lower electronic states (188 atoms): 207 s on one H100.", "DD-r²SCAN relaxation of the perfect supercell, and band edges in the primitive cell, in our DFT code (190 atoms): 14 s on one H200.", "HISS in our DFT code: both charges' relaxations, the points of both curves, and the searches for lower electronic states (188 atoms): 189 s on one H100.", "HISS relaxation of the perfect supercell, and band edges in the primitive cell, in our DFT code (190 atoms): 28 s on one H200.", "r²SCAN in our DFT code: both charges' relaxations, the points of both curves, and the searches for lower electronic states (188 atoms): 809 s on 32 vCPUs (Intel Xeon 6975P-C).", "r²SCAN relaxation of the perfect supercell, and band edges in the primitive cell, in our DFT code (190 atoms): 12 s on 32 vCPUs (AMD EPYC)."]}